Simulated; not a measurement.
{"formula": "Cu2MgSnTe4", "space_group": "I-4", "property": "surface energy and band edges", "of": {"face": "(1 1 0)", "terminations": ["half a plane of Te, with CuMg at 0.14 Å beneath it as cut", "half a plane of Te, with Te at 1.92 Å and CuSn at 2.05 Å beneath it as cut"]}, "method": {"name": "r²SCAN+rVV10 on a slab, with HSE06 for the band edges that are marked so", "program": "dft", "known_error": "In our tests on ten faces, ionisation energies were on average 0.4 eV off in HSE06 and 0.8 in r²SCAN, and up to 1.1 and 1.7 too low (MgO), and seven faces' affinities 0.3 and 0.4 eV off on average, and up to 0.9 and 1.2; the surface energy is untested."}, "notes": ["The band edges given are the crystal's own.", "The surface stress is rough: in our test on one face of a metal, it went from 0.8 to 1.9 N/m with the mesh and the thickness.", "The cut leaves half of one plane on each side, and a face that ends in a whole plane can have very different values.", "The cut breaks 3.7 Cu–Te (2.56 to 2.58 Å), 2.8 Mg–Te (2.77 Å) and 2.8 Sn–Te (2.80 Å) bonds per nm², for the two new faces together.", "The slab's two sides differ, so its energy and stress are their means, and any pair of numbers is in the order of the terminations.", "The slab is bare and stoichiometric. A learned potential (PET-OMat) chose its cut and starting positions, from which r²SCAN+rVV10 relaxed it, with its middle held. A reconstruction may have been missed.", "The remaining notes are on the crystal's structure and ground state.", "The ground state's two gaps alone don't show whether spin–orbit coupling has inverted the bands.", "r²SCAN+rVV10 puts Cu's and Ag's filled d levels too high, so such a compound's gap is typically 0.6 to 1.1 eV too narrow, and can close.", "With spin–orbit coupling a gap in r²SCAN+rVV10 is usually too narrow, unless the bands are inverted, so it needn't be nearer the real one than the gap without."], "caution": "Some of these results are doubtful; see the notes after them.", "values": {"mean_surface_energy_J_per_m2": 0.61, "ionisation_energy_eV": [5.27, 5.03], "electron_affinity_eV": [5.06, 4.82], "ionisation_energy_hse06_eV": [5.73, 5.25], "electron_affinity_hse06_eV": [5.02, 4.53], "work_function_eV": [5.27, 5.03], "mean_tensile_surface_stress_averaged_over_directions_N_per_m": 0.7, "outer_atoms_move_out_from_slab_middle_A": [{"Te": -0.12}, {"Te": -0.83}]}, "structure": {"cell": {"a": 6.178, "c": 12.358}, "sites": [["Cu", "2a", 0, 0, 0], ["Cu", "2c", 0, 0.5, 0.25], ["Mg", "2b", 0, 0, 0.5], ["Sn", "2d", 0, 0.5, 0.75], ["Te", "8g", 0.2196, 0.2509, 0.1233]], "relaxed_in": "r²SCAN+rVV10", "starting_structure": "a calculated one from the Open Quantum Materials Database", "slab": {"atoms": 80, "thickness_A": 21.8, "surface_cell": {"a": 7.57, "b": 14.49, "gamma": 100.0}}}, "ground_state": {"method": "r²SCAN+rVV10", "program": "dft", "energy_above_hull_meV_per_atom": 30, "magnetic_order": "none"}, "notes_on_the_results": {"notes": ["Relaxing forms new Cu–Cu bonds of 2.78 Å.", "It moves Te atoms by up to 1.9 Å, so the values are of a face that has rearranged, and may no longer end as it was cut.", "The slab has no gap, because its faces have states of their own or charge passes between them. Moments or a larger reconstruction could open a gap and lower the energy.", "HSE06 was run on a mesh that is coarse for a slab with no gap, so its band edges are less sure.", "The surface stress isn't converged with thickness: a thinner slab gives 0.5 N/m.", "The values leave out spin–orbit coupling, which takes the crystal's gap from 0.21 to 0.06 eV, and can move both band edges. If it inverts the bands, the real face may have states that cross the gap.", "Another cut of this face gives 0.53 J/m², as the mean of its two sides."]}, "run_times": {"this_property": ["The learned potential PET-OMat, first guess at the structure, which DFT may not use (8 atoms): 7 s on 4 vCPUs (AMD EPYC).", "The learned potential PET-OMat, screening and relaxations of candidate slabs, 5 runs (at most 128 atoms): from 56 s (1 face) to 3.6 min (14 faces) on 16 vCPUs, summing to 9.4 min.", "r²SCAN+rVV10 single point, 44 runs: from 15 s (16 atoms, 90 k-points) to 6.3 min (80 atoms, 32 k-points, cell with vacuum) on 16 vCPUs, summing to 67 min.", "r²SCAN+rVV10 single point, 5 runs (8 atoms): from 22 s (140 k-points) to 40 s (150 k-points) on 4 vCPUs, summing to 2.5 min.", "r²SCAN+rVV10 relaxation in a fixed cell, 14 runs (cell with vacuum): from 26 s (24 atoms, 9 k-points, 5 steps) to 7.3 min (80 atoms, 15 k-points, 11 steps) on 16 vCPUs, summing to 29 min.", "r²SCAN+rVV10 single point with band energies, 2 runs (bands at 17 k-points, cell with vacuum): 2.5 min (40 atoms, 45 k-points) and 3.8 min (64 atoms, 15 k-points) on 16 vCPUs (AMD EPYC).", "r²SCAN+rVV10 single point with band energies (8 atoms, 75 k-points, bands at 1 k-point): 11 s on 4 vCPUs (AMD EPYC).", "HSE06 single point with band energies (8 atoms, 75 k-points, bands at 2 k-points): 18 s on 16 vCPUs (AMD EPYC).", "HSE06 single point (8 atoms, 75 k-points): 53 s on 16 vCPUs (AMD EPYC).", "HSE06 single point with band energies (8 atoms, 75 k-points, bands at 3 k-points): 40 s on 16 vCPUs (AMD EPYC).", "HSE06 single point, 5 runs (cell with vacuum): from 1.7 min (24 atoms, 9 k-points) to 7.9 min (48 atoms, 6 k-points) on 16 vCPUs (AMD EPYC), summing to 21 min.", "Together these used 36 vCPU-hours.", "These runs were for 9 cuts of its faces together."]}}